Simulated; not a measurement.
{"formula": "C12H10F3N3O", "space_group": "P-1", "property": "band gap", "method": {"name": "HSE06, without phonons or spin–orbit coupling, but for the values that name the coupling", "program": "dft", "known_error": "In our tests on crystals of molecules or rare-gas atoms, HSE06's gap was 2 to 4.6 eV narrower than our G₀W₀'s and 3.8 narrower than one measured band gap, though 0.3 above one edge of absorption."}, "notes": ["Coordinates of k are in the reciprocal axes of the conventional cell."], "values": {"band_gap_eV": 4.73, "gap_type": "direct", "valence_top_at": "zone-boundary point k = (0, 0.5, 0)", "conduction_bottom_at": "zone-boundary point k = (0, 0.5, 0)", "least_direct_gap_eV": 4.73, "band_gap_with_spin_orbit_eV": 4.74}, "structure": {"cell": {"a": 6.674, "b": 8.368, "c": 11.253, "alpha": 110.96, "beta": 90.88, "gamma": 103.49}, "sites": [["C", "2i", 0.0106, 0.1964, 0.1338], ["C", "2i", 0.1999, 0.8998, 0.8649], ["C", "2i", 0.2254, 0.3529, 0.4591], ["C", "2i", 0.2358, 0.3261, 0.5737], ["C", "2i", 0.2457, 0.679, 0.1027], ["C", "2i", 0.248, 0.5224, 0.4583], ["C", "2i", 0.2633, 0.8309, 0.2283], ["C", "2i", 0.2709, 0.4736, 0.6863], ["C", "2i", 0.2835, 0.67, 0.5718], ["C", "2i", 0.2957, 0.4848, 0.8194], ["C", "2i", 0.2966, 0.6437, 0.6861], ["C", "2i", 0.3443, 0.7757, 0.8212], ["H", "2i", 0.0892, 0.6497, 0.0567], ["H", "2i", 0.2012, 0.2417, 0.3691], ["H", "2i", 0.2013, 0.9768, 0.8041], ["H", "2i", 0.2188, 0.1953, 0.5762], ["H", "2i", 0.2384, 0.5388, 0.3674], ["H", "2i", 0.2571, 0.995, 0.9619], ["H", "2i", 0.2639, 0.5639, 0.1222], ["H", "2i", 0.3028, 0.8011, 0.5695], ["H", "2i", 0.5025, 0.8598, 0.8374], ["H", "2i", 0.4696, 0.3029, 0.9622], ["O", "2i", 0.2882, 0.3664, 0.8608], ["N", "2i", 0.1768, 0.2734, 0.1305], ["N", "2i", 0.3299, 0.661, 0.8938], ["N", "2i", 0.3988, 0.7337, 0.0239], ["F", "2i", 0.1467, 0.7816, 0.3116], ["F", "2i", 0.2002, 0.9656, 0.2134], ["F", "2i", 0.4595, 0.8999, 0.286]], "relaxed_in": "r²SCAN+rVV10", "starting_structure": "a measured one from the Crystallography Open Database"}, "ground_state": {"method": "r²SCAN+rVV10", "program": "dft", "energy_above_hull_meV_per_atom": 321, "band_gap_eV": 3.93, "magnetic_order": "none"}, "notes_on_the_results": {"notes": ["The valence bands are as high at the zone-boundary point k = (0, 0, 0.5), to within 0.01 eV.", "The gap with spin–orbit coupling is HSE06's, plus the 0.01 eV that the coupling adds to the gap in r²SCAN on this structure.", "The remaining notes are on the crystal's structure and ground state.", "Its volume ends 6% smaller than in the measured structure from which it began. The calculation leaves out thermal and zero-point expansion."]}, "run_times": {"this_property": ["HSE06 single point with band energies (58 atoms, 12 k-points, bands at 7 k-points): 38 s on 16 vCPUs (Intel Xeon).", "r²SCAN single point, 2 runs (58 atoms): 10 s (18 k-points) and 21 s (72 k-points) on 16 vCPUs (Intel Xeon).", "r²SCAN single point with band energies, 2 runs (58 atoms, 18 k-points): 14 s (bands at 45 k-points) and 29 s (bands at 92 k-points) on 16 vCPUs (Intel Xeon).", "r²SCAN+SOC single point with band energies (58 atoms, 18 k-points, with a search for the band edges over many further k-points): 51 s on 16 vCPUs (Intel Xeon).", "Together these used 43 vCPU-minutes.", "Of these, the runs added for a study of the band edges with spin–orbit coupling (methods run: r²SCAN, r²SCAN+SOC) used 33 vCPU-minutes.", "A calculation may also rest on runs that weren't added for it."]}}